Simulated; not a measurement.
{"film": "Ir", "face": "Ir(211)", "precursor": "Ir(MeCp)(cod)", "co_reactants": ["CH3OH"], "abbreviations": {"MeCpH": "1-methylcyclopentadiene, C6H8", "MeCp": "methylcyclopentadienyl, C6H7", "cod": "1,5-cyclooctadiene, C8H12"}, "about": "A calculated cycle of thermal atomic layer deposition (ALD), in growth on one face of the film itself, so it says nothing of nucleation on another material. Its values are calculated, and use a measurement only where they say so. The precursor and the process may never have been tried, and volatility wasn't calculated. * marks an adsorbed species, (g) a gas and (s) a solid. Formulas show which atoms are joined, and no multiple bonds.", "caveat": "In rev-vdW-DF2's tests of this slab with Cl, CO and an adatom, a finer k-mesh than the energies' moved an energy of adsorption by up to 0.008 eV (0.4%), a wider cell (where the site was the same) by 0.009 eV (0.5%), and more held layers by 0.02 eV (1.2%), where the percentages are of those energies' mean size.", "series": ["Thermal ALD on Ir(211) with CH3OH, in which the metal's precursor changes", "Thermal ALD on Ir(211) from Ir(MeCp)(cod), in which the co-reactant changes", "Thermal ALD from Ir(MeCp)(cod) and CH3OH, in which the film or its face changes"], "conditions": "Ir(MeCp)(cod) at 10 Pa for 2 s, then CH3OH at 100 Pa for 10 s, each followed by 5 s in vacuum.", "method": {"slab": "The slab was cut from the crystal at rev-vdW-DF2's lattice (a = 3.859 Å), and is 8.5 Å thick, with its lowest 50% of atoms held. It has (111) terraces three atoms wide, between (100) steps.", "dft": "Plane-wave PAW DFT in our DFT code. Each adsorbed fragment and each step was calculated alone on a slab about 11 to 14 Å wide. Learned potentials proposed poses and paths, and rev-vdW-DF2 gave the structures and the adsorbates' harmonic vibrations. r²SCAN+rVV10, optB88-vdW and RPBE are single points on those. optB88-vdW is close kin to rev-vdW-DF2, so their agreement shows little. RPBE has no dispersion, and can leave a molecule unbound on those structures, which acts as a false barrier to its landing, so its kinetics means little for bulky precursors.", "network": "The steps were listed by rule: the loss of each ligand, the scissions of small fragments, chosen transfers of H and of ligands, and the ways to volatile products. A step outside that list may be faster. A metal complex or silane that any of our cycles doses is taken only in the pose in which it lands, even where a step makes it on the face. Some have a form that is lower by 0.2 to about 2 eV, so such a step can be far too slow. A larger ligand breaks down only by the one or two routes that a rough search with the learned potential PET-MAD found easiest, and takes H in one order. That choice matters: for one Ru precursor, adding other cycles' carbon fragments cut the growth 7 to 600 times, and the precursor's own deposition thousands of times.", "rates": "Harmonic transition-state theory, on the adsorbates' own modes less a saddle's lowest, with those under 50 cm⁻¹ raised to that, and ideal gases with their full entropy. There's no tunnelling, and equivalent paths count once. Diffusion and a molecule's landing in its adsorbed state are assumed to have no barrier. An atom joins or leaves a solid, with no barrier, as a bare adatom. On a flat face a lone one usually lies well above the solid, so the last ligand may leave more easily at a real step or island. A metal atom can also do so with one of the face's O, as at a kink, and in a further run with one halogen. Either can give etching, which may or may not be real. Where DFT's layers of a compound film's own elements, or of Al or Zn, gather into islands, atoms also pass straight between those and the solids, which can speed etching as well as growth, though a step's values are a lone adatom's. Other atoms first have to leave theirs.", "simulation": "Our own mean-field rate equations, with 15 sites a nm² and nothing fitted to measurements, ran from the clean face for up to 100 cycles. Residues can go on building up for thousands, so even a growth that isn't marked as still changing may later fall, or stop. By-products never return, one with a metal, Si or B but no C or H leaves no faster than its vapour pressure in that functional allows (where it isn't also a reactant, and the calculated solids and 100 Pa of O2 can make it up; RPBE's is often many powers of ten above the others', and can give false etching), and the face keeps its structure. In a cycle, residues stay on top and block the face, and a solid that their chemical potentials favour is only noted. The precursor was also run by itself, on the steps that all its cycles on this face share, and once more with its metal's carbides, nitrides, oxides and phosphides free to grow and one atomic layer of the film within reach. Any carbon of its own can also become graphite, with no barrier, in a third such run, and in no other. In those three its own O, and its N except on a nitride, are crowded as its other fragments are. No other solid has a surface of its own, so the model can miss the growth of an oxide that ends a real window. The cycles ended sooner only where they repeated exactly, or were very slow to integrate. Any others are marked as still changing if their deposit varied by over 5% plus 0.005 atoms a nm² in the last 30, unless they swing. A swing's mean can depend on the time steps. Bare foreign adatoms that are under 1e-20 a site name no solid, unless the face also holds islands of them, or bare carbon chains.", "crowding": "A fragment's binding weakens as in DFT's layers of it, or of one with the same two or more atoms other than H, and steeply beyond the densest, which a small cell can make too sharp for a large ligand. Any other, and NH3, is raised by the layer's spreading pressure times its van der Waals footprint, and if it's volatile by at most its binding. Any attraction in DFT's layers is left out, unless single atoms gather into islands. A gas with a calculated vapour pressure counts as volatile above 1e-4 Pa, a sharp switch that can itself start or stop the growth. Only this cycle's own layers lend their curves, so another cycle on this face may crowd the same fragment differently. A molecule that may lie on top of the layer takes almost no room, so one that evaporates slowly can pile up past a layer. A metal complex's saddle is raised as its reactants are, and any other by the mean of its two sides. There are no hydrogen bonds between unlike species, so NH3 and H2O are hindered too much. In 5678 of our rev-vdW-DF2 calculations of a fragment or a saddle in a layer of another, made after this rule was chosen, the mean rise was 0.52 eV, and 0.80 eV by this rule, whose mean error was 0.50 eV (77% of the rises' mean size). 40% of those layers were of O, CO, Cl or F, and 75% on pure metals. A full layer can jam, since a step's products need their whole size in it, which can give a false lack of growth. Growth can be very sensitive to those sizes: making one residue 7% smaller cut one cycle's a hundredfold, and giving fragments that differ only in H their own sizes, in place of one, moved some onsets by over 200 K, in several functionals alike. The model also assumes that H crowds only H, that bare metal atoms crowd only each other, that a co-reactant's own O, N, halogen, Si, B, Al or Zn species crowd only each other (but for O beside a halide or oxide precursor), and that all the rest crowd each other. In DFT's layers those groups do crowd each other. The assumption stands in for a real layer's defects and for reactions on top of it, so the groups' amounts can add up to more than a real face holds. One further run has a single group. Where a layer was calculated in two cells, and its lone fragment binds more strongly in the wider one than in the narrower, that gain is left out, as is any smaller repulsion."}, "checks_against_measurements": ["This model missed our pass mark against published processes (70% of each outcome right, and temperatures within 50 K, better than guessing their median and 75% in order). So did an earlier version, whose cases guided its changes. It ran at its own doses, on flat faces, and is fitted to no case, but wasn't built blind to any. Growth counted, self-limited or not, at any temperature that the paper tried, unless one foreign solid stayed favoured. The figures are rev-vdW-DF2's. Its new cases are too few for a pass. Of 6 processes that grew the metal, it grew it in 3, but all of those are just old cases with one more dose. In 6 that grew an oxide or a nitride, it grew no metal, but nothing else either. For 7 precursors, its temperatures of decomposition were a mean 219 K from the published ones (42% of the absolute temperature; +162 K with its sign), or 120 K (23%; +40 K) if their carbon can become graphite, against 85 K for guessing their median. Many of the published ones are only upper bounds, and one is disputed. On the old cases, which are no test of the changes, it grew the metal in 19 of the 24 that did (RPBE in 4, and rev-vdW-DF2 in 2 if every adsorbate crowds every other), and wrongly in 3 of the 11 that didn't. It was off by 78 K (16%; +58 K) in 18 lowest reported temperatures of growth, against 47 K for guessing, and by 267 K (50%; +255 K) in 8 of decomposition, or 126 K (24%; +37 K) with graphite, against 86 K. Temperatures outside 50 to 650 °C count as those ends, and without graphite 9 of the 15 precursors didn't decompose below 650 °C. Most of the processes that grew the metal burn the ligands of Ru, Rh or Ir, and none confirms the model's growth from a chloride, or of a silicide or an aluminide.", "Against the tabulated enthalpies of 26 whole reactions of 12 precursors (halides, carbonyls and RuO₄), for each molecule of precursor, the mean absolute error was 1.57 eV (47% of the mean size) in rev-vdW-DF2, 1.59 (47%) in r²SCAN+rVV10, 1.94 (57%) in optB88-vdW and 1.76 (52%) in RPBE. Every one was too far uphill in every method, so the methods' spread doesn't show this error. VASP repeated three of them in all but RPBE, and was a further 0.05 to 0.36 eV uphill (2% to 13% of the error). In rev-vdW-DF2, 93 differences between them of over 0.3 eV (5.1 on average) were 15% off, and 95% had the right sign. So rev-vdW-DF2 missed our pass mark (0.5 eV and 15%). For 3 that burn two precursors' ligands, the mean absolute error was 5.53 eV (8.9% of the mean size) in rev-vdW-DF2, 4.46 (7.1%) in r²SCAN+rVV10, 5.67 (9.1%) in optB88-vdW and 4.88 (7.8%) in RPBE. So rev-vdW-DF2 missed our pass mark (the same).", "Against 15 barriers of small molecules on Ru, Rh, Ir and NiAl, derived from measurements (three are those of functionals that match molecular beams, one of them RPBE), the mean absolute error was 0.41 eV (46% of the mean size) in rev-vdW-DF2, 0.50 (55%) in r²SCAN+rVV10, 0.35 (39%) in optB88-vdW and 0.16 (18%) in RPBE. On average rev-vdW-DF2 put the 7 from the gas 0.56 eV (77%) too low, the 5 splittings on the surface 0.29 eV (31%) too low and the 3 recombinations 0.28 eV (22%) too high. In rev-vdW-DF2, 29 differences between them of over 0.2 eV (0.87 on average) were 58% off, and 86% had the right sign. So rev-vdW-DF2 missed our pass mark (0.2 eV and 25%, with differences under 50% off and 85% right in sign). RPBE met it. Trends between faces are barely tested. No measured case had a halogen, a precursor or a large ligand, or was on Mo or a silicide.", "Against 9 binding energies of H, O and small molecules on Ru, Rh and Ir, derived from measurements, the mean absolute error was 0.33 eV (29% of the mean size) in rev-vdW-DF2, 0.49 (43%) in r²SCAN+rVV10, 0.33 (29%) in optB88-vdW and 0.29 (25%) in RPBE. In rev-vdW-DF2, all of them were too strong. RPBE's error is mostly that of NH₃ and two alkanes, which it binds too weakly or not at all. In rev-vdW-DF2, 7 differences between them of over 0.2 eV (0.61 on average) were 25% off, and 100% had the right sign. So rev-vdW-DF2 missed our pass mark (0.2 eV and 25%, with differences under 50% off and 85% right in sign). Trends between faces are barely tested. No measured case had a halogen, a precursor or a large ligand, or was on Mo or a compound."], "this_network": {"fragments": 89, "steps": {"with a saddle": 118, "with no saddle on their lowest proposed path": 1, "with an estimated top": 1}, "layers": 12}, "how_steps_are_given": "Each functional's list is the reaction energy and the barrier (electronic, in eV), and log10 of the rate constant per second at 200, 300 and 400 °C. All are for the bare face, and count from reactants that lie apart, so crowding changes them. A rate is the constant times each reactant's coverage, and a landing's is for one site at its dose's pressure. The bonds and the prefactor are rev-vdW-DF2's, and the prefactor goes with the electronic barrier at 300 °C. The lists of fastest steps rank only scissions, chosen transfers and desorption, and not additions or most other reverse steps, which may be faster.", "cycle": {"simulation": "rev-vdW-DF2's at 400 °C", "outcome": "no growth of Ir, with solid C favoured", "route": "A closed route for one unit of film, which doesn't run at any useful rate. It's pieced together from the commonest steps in any of that simulation's cycles, with a preference for taking up a co-reactant and for ordinary by-products.", "net": {"reaction": "Ir(MeCp)(cod)(g) + 9/4 CH3OH(g) → Ir(s) + 7 C2H4(g) + 9/4 CO(g)", "electronic energy, and free energy at 200, 300 and 400 °C with each gas at 1 bar, in eV": {"rev-vdW-DF2": [5.24, -0.29, -1.32, -2.33], "r²SCAN+rVV10": [5.75, 0.22, -0.81, -1.82], "optB88-vdW": [4.76, -0.77, -1.8, -2.81], "RPBE": [3.35, -2.19, -3.22, -4.23]}, "agreement": "The functionals agree on the sign at 300 °C, where they differ by up to 2.41 eV, or 135% of its mean size.", "by_other_methods": {"about": "Enthalpy at 298 K, partly from measurement. The gases and the solid's free atoms are in each method, in Gaussians, with rev-vdW-DF2's vibrations. The atoms condense by their elements' measured enthalpies of sublimation (CRC Handbook, 2000), and a compound forms from its elements in rev-vdW-DF2. It has no spin–orbit coupling, whose lowering of a heavy atom would put deposition further downhill. No rate or simulation uses it. Against the tabulated enthalpies of 12 reductions of gaseous halides and oxides by H₂, the mean absolute error was 0.46 eV (20% of the mean size) in ωB97M-V, 0.55 (23%) in ωB97M(2) and 0.35 (15%) in CCSD(T). So ωB97M-V missed our pass mark (0.5 eV and 15%). On the 26 reactions by which the slabs' methods were checked, the mean absolute error was 0.72 eV (21% of the mean size) in ωB97M-V, 0.85 (25%) in ωB97M(2) and 0.32 (9.4%) in CCSD(T). On the 3 that burn ligands, the mean absolute error was 1.68 eV (2.7% of the mean size) in ωB97M-V, 1.68 (2.7%) in ωB97M(2) and 0.32 (2.1%) in CCSD(T) (on the 1 that gave a value). No scored case had Rh or Ir.", "enthalpy_at_25_°C_eV": {"CCSD(T)": 4.2, "ωB97M-V": 4.21, "ωB97M(2)": 5.09}}}, "doses": [{"dose": "Ir(MeCp)(cod)", "sum": "Ir(MeCp)(cod)(g) + 9 H* → Ir(s) + 7 C2H4(g)", "steps": [{"step": "Ir(MeCp)(cod)(g) → Ir(MeCp)(cod)*", "rev-vdW-DF2": [-4.37, 0.0, 3.6, 3.6, 3.5], "r²SCAN+rVV10": [-5.07, 0.0, 3.6, 3.6, 3.5], "optB88-vdW": [-4.25, 0.0, 3.6, 3.6, 3.5], "RPBE": [-1.13, 0.0, 3.6, 3.6, 3.5]}, {"step": "Ir(MeCp)(cod)* → Ir(cod)* + (MeCp)*", "rev-vdW-DF2": [-1.59, 0.29, 10.1, 10.6, 11.0], "r²SCAN+rVV10": [-1.69, 0.26, 10.5, 10.9, 11.2], "optB88-vdW": [-1.6, 0.37, 9.3, 9.9, 10.4], "RPBE": [-2.12, 0.3, 10.1, 10.6, 10.9], "bonds_at_the_saddle": "Ir–C 2.56 Å", "log10_prefactor": 13.2}, {"step": "Ir(cod)* → Ir(cyclo[CCH2CH2CHCHCH2CH2CH])* + H*", "rev-vdW-DF2": [-0.63, 0.16, 12.1, 12.2, 12.2], "r²SCAN+rVV10": [-0.75, 0.1, 12.8, 12.7, 12.7], "optB88-vdW": [-0.53, 0.28, 10.8, 11.1, 11.3], "RPBE": [-0.56, 0.25, 11.1, 11.4, 11.5], "bonds_at_the_saddle": "C–H 1.43 Å", "log10_prefactor": 13.6}, {"step": "Ir(cyclo[CCH2CH2CHCHCH2CH2CH])* → Ir* + cyclo[CCH2CH2CHCHCH2CH2CH]*", "rev-vdW-DF2": [0.36, 1.82, -4.9, -1.6, 0.7], "r²SCAN+rVV10": [0.26, 1.94, -6.2, -2.6, -0.2], "optB88-vdW": [0.42, 1.72, -3.8, -0.7, 1.5], "RPBE": [0.52, 1.71, -3.7, -0.6, 1.6], "bonds_at_the_saddle": "Ir–C 2.33 Å", "log10_prefactor": 14.5}, {"step": "cyclo[CCH2CH2CHCHCH2CH2CH]* → cyclo[CCH2CH2CCHCH2CH2CH]* + H*", "rev-vdW-DF2": [-0.38, 0.25, 11.1, 11.4, 11.6], "r²SCAN+rVV10": [-0.35, 0.33, 10.2, 10.7, 11.0], "optB88-vdW": [-0.34, 0.3, 10.6, 11.0, 11.3], "RPBE": [-0.25, 0.38, 9.7, 10.2, 10.6], "bonds_at_the_saddle": "C–H 1.55 Å", "log10_prefactor": 13.6}, {"step": "cyclo[CCH2CH2CCHCH2CH2CH]* → cyclo[CCCH2CH2CCHCH2CH2]* + H*", "rev-vdW-DF2": [-0.88, 0.03, 13.0, 13.1, 13.1], "r²SCAN+rVV10": [-1.05, 0.0, 13.0, 13.1, 13.1], "optB88-vdW": [-0.81, 0.1, 12.6, 12.7, 12.7], "RPBE": [-0.87, 0.04, 13.0, 13.1, 13.1], "bonds_at_the_saddle": "C–H 1.32 Å", "log10_prefactor": 13.3}, {"step": "cyclo[CCCH2CH2CCHCH2CH2]* → cyclo[CCCH2CH2CHCCH2CH]* + H*", "rev-vdW-DF2": [-0.27, 0.73, 6.5, 7.6, 8.5], "r²SCAN+rVV10": [-0.33, 0.73, 6.5, 7.7, 8.5], "optB88-vdW": [-0.19, 0.83, 5.4, 6.8, 7.7], "RPBE": [-0.15, 0.87, 5.1, 6.5, 7.5], "bonds_at_the_saddle": "C–H 1.57 Å", "log10_prefactor": 14.1}, {"step": "cyclo[CCCH2CH2CHCCH2CH]* → CCH2CH2CHCCH2CHC*", "rev-vdW-DF2": [-0.14, 0.92, 3.9, 5.6, 6.7], "r²SCAN+rVV10": [-0.28, 0.89, 4.2, 5.8, 6.9], "optB88-vdW": [-0.09, 0.93, 3.8, 5.4, 6.6], "RPBE": [-0.01, 0.87, 4.4, 6.0, 7.1], "bonds_at_the_saddle": "C–C 1.93 Å", "log10_prefactor": 13.6}, {"step": "CCH2CH2CHCCH2CHC* → CCH2CH2CCCH2CHC* + H*", "rev-vdW-DF2": [-0.63, 0.95, 4.4, 5.9, 7.0], "r²SCAN+rVV10": [-0.73, 0.95, 4.4, 5.9, 7.0], "optB88-vdW": [-0.57, 1.18, 2.0, 4.0, 5.3], "RPBE": [-0.8, 1.49, -1.3, 1.2, 2.9], "bonds_at_the_saddle": "C–H 1.43 Å", "log10_prefactor": 14.3}, {"step": "CCH2CH2CCCH2CHC* → CCH2CH2C* + CCH2CHC*", "rev-vdW-DF2": [-0.3, 1.37, -1.0, 1.4, 3.2], "r²SCAN+rVV10": [-0.43, 1.38, -1.2, 1.3, 3.0], "optB88-vdW": [-0.28, 1.46, -2.0, 0.6, 2.4], "RPBE": [0.0, 1.69, -4.4, -1.4, 0.7], "bonds_at_the_saddle": "C–C 1.83 Å", "log10_prefactor": 13.4}, {"step": "(MeCp)* → cyclo[C(CH2)CHCHCHCH]* + H*", "rev-vdW-DF2": [-0.5, 0.65, 7.9, 8.9, 9.7], "r²SCAN+rVV10": [-0.65, 0.67, 7.7, 8.7, 9.5], "optB88-vdW": [-0.44, 0.6, 8.5, 9.4, 10.1], "RPBE": [-0.28, 0.65, 7.9, 8.9, 9.6], "bonds_at_the_saddle": "C–H 2.47 Å", "log10_prefactor": 14.6}, {"step": "cyclo[C(CH2)CHCHCHCH]* → cyclo[C(CH)CHCHCHCH]* + H*", "rev-vdW-DF2": [0.14, 0.82, 5.6, 6.8, 7.7], "r²SCAN+rVV10": [0.05, 0.83, 5.5, 6.7, 7.7], "optB88-vdW": [0.23, 0.95, 4.2, 5.7, 6.8], "RPBE": [0.29, 0.91, 4.6, 6.0, 7.0], "bonds_at_the_saddle": "C–H 1.53 Å", "log10_prefactor": 14.0}, {"step": "cyclo[C(CH)CHCHCHCH]* → cyclo[C(C)CHCHCHCH]* + H*", "rev-vdW-DF2": [-0.51, 0.39, 10.3, 10.8, 11.2], "r²SCAN+rVV10": [-0.62, 0.35, 10.8, 11.2, 11.5], "optB88-vdW": [-0.39, 0.5, 9.1, 9.8, 10.4], "RPBE": [-0.47, 0.35, 10.8, 11.2, 11.5], "bonds_at_the_saddle": "C–H 1.46 Å", "log10_prefactor": 14.3}, {"step": "cyclo[C(C)CHCHCHCH]* → cyclo[C(C)CCHCHCH]* + H*", "rev-vdW-DF2": [-0.04, 0.87, 4.8, 6.3, 7.3], "r²SCAN+rVV10": [-0.24, 0.75, 6.1, 7.4, 8.2], "optB88-vdW": [0.0, 0.93, 4.2, 5.8, 6.9], "RPBE": [-0.03, 0.92, 4.4, 5.9, 7.0], "bonds_at_the_saddle": "C–H 1.42 Å", "log10_prefactor": 14.0}, {"step": "cyclo[C(C)CCHCHCH]* → CCHCHCHCC*", "rev-vdW-DF2": [0.02, 1.22, 1.4, 3.5, 5.0], "r²SCAN+rVV10": [0.06, 1.24, 1.2, 3.3, 4.9], "optB88-vdW": [0.12, 1.37, -0.2, 2.2, 3.9], "RPBE": [0.21, 1.53, -1.9, 0.8, 2.7], "bonds_at_the_saddle": "C–C 2.03 Å", "log10_prefactor": 14.3}, {"step": "CCHCHCHCC* → CCHCHCHC* + C*", "rev-vdW-DF2": [-0.17, 0.95, 4.1, 5.8, 7.1], "r²SCAN+rVV10": [-0.2, 1.05, 3.0, 4.9, 6.3], "optB88-vdW": [-0.22, 0.74, 6.4, 7.7, 8.7], "RPBE": [-0.15, 0.5, 8.9, 9.8, 10.5], "bonds_at_the_saddle": "C–C 2.07 Å", "log10_prefactor": 14.2}, {"step": "CCHCHCHC* → CCHCHCC* + H*", "rev-vdW-DF2": [-0.01, 0.83, 5.9, 7.2, 8.1], "r²SCAN+rVV10": [-0.2, 0.75, 6.8, 7.9, 8.8], "optB88-vdW": [0.1, 0.96, 4.5, 6.0, 7.1], "RPBE": [-0.12, 0.91, 5.0, 6.5, 7.5], "bonds_at_the_saddle": "C–H 1.61 Å", "log10_prefactor": 14.5}, {"step": "CCHCHCC* → CCHCHC* + C*", "rev-vdW-DF2": [-0.04, 1.28, 0.4, 2.7, 4.4], "r²SCAN+rVV10": [-0.12, 1.35, -0.3, 2.1, 3.8], "optB88-vdW": [-0.05, 1.14, 1.9, 4.0, 5.4], "RPBE": [-0.05, 1.12, 2.1, 4.1, 5.5], "bonds_at_the_saddle": "C–C 2.39 Å", "log10_prefactor": 14.0}, {"step": "CCH2CH2C* → CCH2CHC* + H*", "rev-vdW-DF2": [-0.06, 0.94, 4.4, 6.0, 7.0], "r²SCAN+rVV10": [-0.15, 0.89, 4.9, 6.4, 7.4], "optB88-vdW": [0.01, 1.06, 3.1, 4.9, 6.1], "RPBE": [-0.04, 1.08, 2.9, 4.7, 6.0], "bonds_at_the_saddle": "C–H 1.42 Å", "log10_prefactor": 14.2}, {"step": "CCH2CHC* → CCHCHC* + H*", "times": "2", "rev-vdW-DF2": [-0.28, 0.95, 4.3, 5.8, 6.9], "r²SCAN+rVV10": [-0.36, 0.94, 4.4, 5.9, 7.0], "optB88-vdW": [-0.15, 1.11, 2.6, 4.4, 5.7], "RPBE": [-0.19, 1.2, 1.7, 3.6, 5.0], "bonds_at_the_saddle": "C–H 1.52 Å", "log10_prefactor": 14.2}, {"step": "CCHCHC* → CHCHC* + C*", "times": "3", "rev-vdW-DF2": [-0.35, 1.17, 1.0, 3.1, 4.6], "r²SCAN+rVV10": [-0.51, 1.11, 1.6, 3.6, 5.0], "optB88-vdW": [-0.35, 1.21, 0.6, 2.8, 4.3], "RPBE": [-0.3, 1.25, 0.2, 2.4, 4.0], "bonds_at_the_saddle": "C–C 1.73 Å", "log10_prefactor": 13.4}, {"step": "CHCHC* → CHC* + CH*", "times": "3", "rev-vdW-DF2": [-0.16, 1.4, -1.1, 1.4, 3.2], "r²SCAN+rVV10": [-0.22, 1.37, -0.8, 1.6, 3.4], "optB88-vdW": [-0.1, 1.43, -1.5, 1.1, 2.9], "RPBE": [-0.15, 1.45, -1.6, 1.0, 2.8], "bonds_at_the_saddle": "C–C 2.07 Å", "log10_prefactor": 13.7}, {"step": "C* + H* → CH*", "rev-vdW-DF2": [-0.05, 0.89, 3.9, 5.6, 6.7], "r²SCAN+rVV10": [0.08, 0.97, 3.1, 4.9, 6.1], "optB88-vdW": [-0.09, 0.9, 3.8, 5.5, 6.7], "RPBE": [-0.12, 0.87, 4.1, 5.7, 6.9], "bonds_at_the_saddle": "C–H 1.51 Å", "log10_prefactor": 13.4}, {"step": "CH* + C* → CHC*", "times": "4", "rev-vdW-DF2": [-0.23, 1.12, 1.4, 3.5, 4.9], "r²SCAN+rVV10": [-0.16, 1.18, 0.8, 3.0, 4.5], "optB88-vdW": [-0.19, 1.12, 1.4, 3.4, 4.9], "RPBE": [-0.15, 1.17, 0.9, 3.0, 4.5], "bonds_at_the_saddle": "C–C 2.28 Å", "log10_prefactor": 13.3}, {"step": "CHC* + H* → CH2C*", "times": "7", "rev-vdW-DF2": [0.62, 0.89, 3.4, 5.1, 6.3], "r²SCAN+rVV10": [0.75, 0.96, 2.7, 4.5, 5.8], "optB88-vdW": [0.48, 0.89, 3.4, 5.1, 6.3], "RPBE": [0.38, 0.88, 3.5, 5.1, 6.3], "bonds_at_the_saddle": "C–H 1.44 Å", "log10_prefactor": 12.9}, {"step": "CH2C* + H* → CH2CH*", "times": "7", "rev-vdW-DF2": [0.17, 0.72, 5.3, 6.7, 7.6], "r²SCAN+rVV10": [0.26, 0.78, 4.6, 6.1, 7.1], "optB88-vdW": [0.08, 0.72, 5.3, 6.6, 7.6], "RPBE": [0.07, 0.78, 4.7, 6.1, 7.2], "bonds_at_the_saddle": "C–H 1.36 Å", "log10_prefactor": 13.0}, {"step": "CH2CH* + H* → C2H4*", "times": "7", "rev-vdW-DF2": [0.37, 0.64, 6.0, 7.3, 8.1], "r²SCAN+rVV10": [0.5, 0.7, 5.4, 6.8, 7.7], "optB88-vdW": [0.31, 0.65, 5.9, 7.1, 8.0], "RPBE": [0.34, 0.64, 6.0, 7.2, 8.1], "bonds_at_the_saddle": "C–H 1.53 Å", "log10_prefactor": 12.9}, {"step": "C2H4* → C2H4(g)", "times": "7", "rev-vdW-DF2": [2.01, 2.01, -4.3, -0.7, 1.8], "r²SCAN+rVV10": [2.26, 2.26, -7.0, -2.9, -0.1], "optB88-vdW": [1.94, 1.94, -3.6, -0.1, 2.3], "RPBE": [1.32, 1.32, 3.0, 5.3, 7.0], "log10_prefactor": 17.0}, {"step": "Ir* → Ir(s)", "reaction_energy_eV": {"rev-vdW-DF2": -0.52, "r²SCAN+rVV10": -0.51, "optB88-vdW": -0.49, "RPBE": -0.47}}]}, {"dose": "CH3OH", "sum": "9/4 CH3OH(g) → 9/4 CO(g) + 9 H*", "steps": [{"step": "CH3OH(g) → CH3OH*", "times": "9/4", "rev-vdW-DF2": [-0.92, 0.0, 5.2, 5.1, 5.1], "r²SCAN+rVV10": [-1.11, 0.0, 5.2, 5.1, 5.1], "optB88-vdW": [-0.93, 0.0, 5.2, 5.1, 5.1], "RPBE": [-0.27, 0.0, 4.2, 3.9, 3.8]}, {"step": "CH3OH* → CH2OH* + H*", "times": "9/4", "rev-vdW-DF2": [-0.79, 0.46, 8.7, 9.3, 9.8], "r²SCAN+rVV10": [-0.92, 0.39, 9.4, 9.9, 10.3], "optB88-vdW": [-0.69, 0.56, 7.7, 8.5, 9.1], "RPBE": [-0.65, 0.56, 7.6, 8.4, 9.0], "bonds_at_the_saddle": "C–H 1.39 Å", "log10_prefactor": 13.4}, {"step": "CH2OH* → CH2* + OH*", "times": "9/4", "rev-vdW-DF2": [-0.84, 0.53, 8.6, 9.5, 10.1], "r²SCAN+rVV10": [-0.94, 0.57, 8.2, 9.2, 9.8], "optB88-vdW": [-0.85, 0.48, 9.1, 9.9, 10.5], "RPBE": [-0.87, 0.45, 9.5, 10.2, 10.7], "bonds_at_the_saddle": "C–O 2.15 Å", "log10_prefactor": 14.2}, {"step": "CH2* → CH* + H*", "times": "9/4", "rev-vdW-DF2": [-0.4, 0.49, 8.3, 9.0, 9.6], "r²SCAN+rVV10": [-0.51, 0.47, 8.5, 9.3, 9.8], "optB88-vdW": [-0.3, 0.57, 7.5, 8.4, 9.0], "RPBE": [-0.27, 0.56, 7.5, 8.4, 9.1], "bonds_at_the_saddle": "C–H 1.22 Å", "log10_prefactor": 13.4}, {"step": "CH* → C* + H*", "times": "9/4", "rev-vdW-DF2": [0.05, 0.94, 4.4, 6.0, 7.1], "r²SCAN+rVV10": [-0.08, 0.89, 4.9, 6.4, 7.4], "optB88-vdW": [0.09, 0.99, 3.9, 5.5, 6.7], "RPBE": [0.12, 0.99, 3.9, 5.5, 6.7], "bonds_at_the_saddle": "C–H 1.51 Å", "log10_prefactor": 14.2}, {"step": "OH* → H* + O*", "times": "9/4", "rev-vdW-DF2": [-0.29, 0.95, 4.5, 5.9, 7.0], "r²SCAN+rVV10": [-0.32, 0.99, 4.1, 5.6, 6.7], "optB88-vdW": [-0.26, 1.01, 3.9, 5.4, 6.5], "RPBE": [-0.27, 1.06, 3.2, 4.9, 6.1], "bonds_at_the_saddle": "O–H 1.39 Å", "log10_prefactor": 14.3}, {"step": "C* + O* → CO*", "times": "9/4", "rev-vdW-DF2": [-0.77, 1.3, -0.9, 1.5, 3.2], "r²SCAN+rVV10": [-0.7, 1.4, -1.9, 0.7, 2.5], "optB88-vdW": [-0.83, 1.34, -1.3, 1.1, 2.9], "RPBE": [-1.08, 1.45, -2.5, 0.2, 2.1], "bonds_at_the_saddle": "C–O 1.97 Å", "log10_prefactor": 13.0}, {"step": "CO* → CO(g)", "times": "9/4", "rev-vdW-DF2": [2.45, 2.45, -9.7, -5.3, -2.3], "r²SCAN+rVV10": [2.71, 2.71, -12.5, -7.6, -4.2], "optB88-vdW": [2.4, 2.4, -9.1, -4.8, -1.9], "RPBE": [2.14, 2.14, -6.4, -2.6, 0.1], "log10_prefactor": 16.2}]}]}, "competing_reactions": {"fastest_steps_of_each_reactant_and_ligand": {"Ir(MeCp)(cod)*": [{"step": "Ir(MeCp)(cod)* → Ir(cyclo[CCH2CH2CHCHCH2CH2CH])(MeCp)* + H*", "rev-vdW-DF2": [-1.44, 0.33, 10.6, 11.1, 11.4], "r²SCAN+rVV10": [-1.69, 0.28, 11.2, 11.5, 11.8], "optB88-vdW": [-1.32, 0.44, 9.5, 10.1, 10.6], "RPBE": [-1.44, 0.38, 10.1, 10.6, 11.0], "bonds_at_the_saddle": "C–H 1.40 Å", "log10_prefactor": 14.0}, {"step": "Ir(MeCp)(cod)* → Ir(cod)* + (MeCp)*", "values": "as above"}, {"step": "Ir(MeCp)(cod)* → Ir(cyclo[C(CH2)CHCHCHCH])(cod)* + H*", "rev-vdW-DF2": [-1.01, 0.5, 8.8, 9.5, 10.0], "r²SCAN+rVV10": [-1.21, 0.44, 9.3, 9.9, 10.4], "optB88-vdW": [-0.88, 0.66, 7.0, 8.0, 8.7], "RPBE": [-0.77, 0.62, 7.5, 8.4, 9.1], "bonds_at_the_saddle": "C–H 1.44 Å", "log10_prefactor": 13.8}, {"step": "Ir(MeCp)(cod)* → Ir(MeCp)(cod)(g)", "rev-vdW-DF2": [4.37, 4.37, -27.1, -18.9, -13.2], "r²SCAN+rVV10": [5.07, 5.07, -34.6, -25.1, -18.4], "optB88-vdW": [4.25, 4.25, -25.8, -17.8, -12.2], "RPBE": [1.13, 1.13, 7.4, 9.6, 11.1], "log10_prefactor": 19.5}], "CH3OH*": [{"step": "CH3OH* → CH2OH* + H*", "values": "as above"}, {"step": "CH3OH* → CH3O* + H*", "rev-vdW-DF2": [-0.77, 0.55, 8.5, 9.2, 9.7], "r²SCAN+rVV10": [-0.87, 0.63, 7.7, 8.6, 9.2], "optB88-vdW": [-0.75, 0.57, 8.3, 9.1, 9.6], "RPBE": [-0.69, 0.58, 8.2, 9.0, 9.5], "bonds_at_the_saddle": "O–H 1.39 Å", "log10_prefactor": 14.1}, {"step": "CH3OH* → CH3OH(g)", "rev-vdW-DF2": [0.92, 0.92, 7.0, 8.6, 9.6], "r²SCAN+rVV10": [1.11, 1.11, 5.0, 6.8, 8.1], "optB88-vdW": [0.93, 0.93, 6.9, 8.4, 9.5], "RPBE": [0.27, 0.27, 13.0, 13.1, 13.1], "log10_prefactor": 16.6}], "(MeCp)*": [{"step": "(MeCp)* → cyclo[C(CH2)CHCHCHCH]* + H*", "values": "as above"}], "cod*": [{"step": "cod* → cyclo[CCH2CH2CHCHCH2CH2CH]* + H*", "rev-vdW-DF2": [-0.42, 0.41, 9.7, 10.2, 10.5], "r²SCAN+rVV10": [-0.59, 0.38, 10.0, 10.5, 10.8], "optB88-vdW": [-0.26, 0.58, 7.8, 8.7, 9.2], "RPBE": [-0.3, 0.65, 7.2, 8.1, 8.8], "bonds_at_the_saddle": "C–H 1.49 Å", "log10_prefactor": 13.8}, {"step": "cod* → cod(g)", "rev-vdW-DF2": [3.26, 3.26, -15.5, -9.5, -5.4], "r²SCAN+rVV10": [3.78, 3.78, -21.0, -14.1, -9.3], "optB88-vdW": [3.17, 3.17, -14.5, -8.7, -4.7], "RPBE": [1.5, 1.5, 3.3, 5.9, 7.8], "log10_prefactor": 19.1}]}, "the_precursor_alone": {"about": "One dose and purge of the precursor on the clean face at 400 °C, in rev-vdW-DF2's simulation.", "gases_given_off_less_taken_up_per_nm2": {"H2(g)": 8.5, "Ir(MeCp)(cod)(g)": -1.4, "C2H2(g)": 0.096}, "left_on_each_nm2": {"CCHCHCC*": 3.0, "CHCHC*": 1.1, "CCH2CH2CCCH2CHC*": 0.075}, "one_of_its_routes": "Ir(MeCp)(cod)(g) → Ir(s) + 5/2 CCHCHCC* + 1/2 CHCHC* + 13/2 H2(g)", "steps": [{"step": "Ir(MeCp)(cod)(g) → Ir(MeCp)(cod)*", "values": "as above"}, {"step": "Ir(MeCp)(cod)* → Ir(cyclo[CCH2CH2CHCHCH2CH2CH])(MeCp)* + H*", "values": "as above"}, {"step": "Ir(cyclo[CCH2CH2CHCHCH2CH2CH])(MeCp)* → Ir(MeCp)* + cyclo[CCH2CH2CHCHCH2CH2CH]*", "rev-vdW-DF2": [-0.39, 0.05, 12.3, 12.4, 12.4], "r²SCAN+rVV10": [-0.48, 0.05, 12.3, 12.3, 12.4], "optB88-vdW": [-0.41, 0.05, 12.2, 12.3, 12.4], "RPBE": [-0.9, 0.04, 12.4, 12.5, 12.5], "bonds_at_the_saddle": "Ir–C 2.52 Å", "log10_prefactor": 12.8}, {"step": "cyclo[CCH2CH2CHCHCH2CH2CH]* → cyclo[CCH2CH2CCHCH2CH2CH]* + H*", "values": "as above"}, {"step": "cyclo[CCH2CH2CCHCH2CH2CH]* → cyclo[CCCH2CH2CCHCH2CH2]* + H*", "values": "as above"}, {"step": "cyclo[CCCH2CH2CCHCH2CH2]* → cyclo[CCCH2CH2CHCCH2CH]* + H*", "values": "as above"}, {"step": "cyclo[CCCH2CH2CHCCH2CH]* → CCH2CH2CHCCH2CHC*", "values": "as above"}, {"step": "CCH2CH2CHCCH2CHC* → CCH2CH2CCCH2CHC* + H*", "values": "as above"}, {"step": "CCH2CH2CCCH2CHC* → CCH2CH2C* + CCH2CHC*", "values": "as above"}, {"step": "Ir(MeCp)* → Ir(cyclo[C(CH2)CHCHCHCH])* + H*", "rev-vdW-DF2": [-0.97, 0.59, 7.3, 8.2, 8.8], "r²SCAN+rVV10": [-1.11, 0.53, 7.9, 8.6, 9.2], "optB88-vdW": [-0.8, 0.7, 6.1, 7.2, 7.9], "RPBE": [-0.55, 0.72, 5.9, 7.0, 7.8], "bonds_at_the_saddle": "C–H 1.41 Å", "log10_prefactor": 13.3}, {"step": "Ir(cyclo[C(CH2)CHCHCHCH])* → Ir* + cyclo[C(CH2)CHCHCHCH]*", "rev-vdW-DF2": [0.44, 1.07, 2.3, 4.2, 5.6], "r²SCAN+rVV10": [0.45, 1.15, 1.6, 3.6, 5.0], "optB88-vdW": [0.39, 1.08, 2.2, 4.1, 5.5], "RPBE": [0.45, 1.22, 0.8, 3.0, 4.5], "bonds_at_the_saddle": "Ir–C 2.22 Å", "log10_prefactor": 13.7}, {"step": "cyclo[C(CH2)CHCHCHCH]* → cyclo[C(CH)CHCHCHCH]* + H*", "values": "as above"}, {"step": "cyclo[C(CH)CHCHCHCH]* → cyclo[C(C)CHCHCHCH]* + H*", "values": "as above"}, {"step": "cyclo[C(C)CHCHCHCH]* → cyclo[C(C)CCHCHCH]* + H*", "values": "as above"}, {"step": "cyclo[C(C)CCHCHCH]* → CCHCHCHCC*", "values": "as above"}, {"step": "CCHCHCHCC* → CCHCHCHC* + C*", "values": "as above"}, {"step": "CCHCHCHC* → CCHCHCC* + H*", "values": "as above"}, {"step": "CCH2CH2C* → CCH2CHC* + H*", "values": "as above"}, {"step": "CCH2CHC* → CCHCHC* + H*", "times": "2", "values": "as above"}, {"step": "CCHCHC* → CHCHC* + C*", "times": "1/2", "values": "as above"}, {"step": "CCHCHC* + C* → CCHCHCC*", "times": "3/2", "rev-vdW-DF2": [0.04, 1.32, -0.5, 1.9, 3.7], "r²SCAN+rVV10": [0.12, 1.47, -2.1, 0.6, 2.5], "optB88-vdW": [0.05, 1.19, 0.8, 3.0, 4.6], "RPBE": [0.05, 1.17, 1.1, 3.3, 4.8], "bonds_at_the_saddle": "C–C 2.39 Å", "log10_prefactor": 13.5}, {"step": "2 H* → H2*, with no saddle by assumption", "times": "13/2", "note": "Many starts of H2* fell apart as they relaxed on the learned potential PET-MAD, so the simulation lets it split and rejoin with no saddle, beside any path that has one. DFT didn't test that.", "reaction_energy_eV": {"rev-vdW-DF2": 1.48, "r²SCAN+rVV10": 1.76, "optB88-vdW": 1.35, "RPBE": 1.31}}, {"step": "H2* → H2(g)", "times": "13/2", "rev-vdW-DF2": [0.06, 0.06, 11.6, 11.6, 11.5], "r²SCAN+rVV10": [0.07, 0.07, 11.5, 11.5, 11.4], "optB88-vdW": [0.07, 0.07, 11.4, 11.4, 11.4], "RPBE": [-0.02, 0.0, 12.4, 12.2, 12.1], "log10_prefactor": 12.1}, {"step": "Ir* → Ir(s)", "values": "as above"}]}, "by_thermodynamics": {"about": "Each reactant's most favourable overall reaction by itself or with the film, whatever its rate, among the calculated solids and this network's gases, by rev-vdW-DF2's free energy at 300 °C.", "Ir(MeCp)(cod)": {"reaction": "Ir(MeCp)(cod)(g) → Ir(s) + 37/4 C(s) + 19/4 CH4(g)", "electronic energy, and free energy at 200, 300 and 400 °C with each gas at 1 bar, in eV": {"rev-vdW-DF2": [-5.68, -8.34, -8.84, -9.31], "r²SCAN+rVV10": [-5.86, -8.53, -9.02, -9.5], "optB88-vdW": [-5.87, -8.53, -9.03, -9.5], "RPBE": [-5.0, -7.67, -8.16, -8.64]}, "agreement": "The functionals agree on the sign at 300 °C, where they differ by up to 0.87 eV, or 10% of its mean size."}, "CH3OH": {"reaction": "CH3OH(g) → 1/4 CO2(g) + 3/4 CH4(g) + 1/2 H2O(g)", "electronic energy, and free energy at 200, 300 and 400 °C with each gas at 1 bar, in eV": {"rev-vdW-DF2": [-0.68, -0.99, -1.04, -1.09], "r²SCAN+rVV10": [-0.7, -1.01, -1.06, -1.11], "optB88-vdW": [-0.68, -0.99, -1.04, -1.1], "RPBE": [-0.78, -1.09, -1.15, -1.2]}, "agreement": "The functionals agree on the sign at 300 °C, where they differ by up to 0.11 eV, or 10% of its mean size."}}, "decomposition_in_the_gas": {"method": "Single points in Gaussian bases in our DFT code, on PBE0-D3(BJ) structures, for the single steps that a search with the learned potential OrbMol-v2 found likeliest. Saddles have transition-state theory's rates, and bonds that break without one a ceiling, from rejoining at every collision. The rates are for 10 Pa of the vapour in 100 Pa of N2, and are forward ones alone, so less is lost where the products rejoin. Surfaces, chains and routes of several steps aren't counted, and can be far faster. Against 5 measured rates of silanes' and aluminium alkyls' eliminations at high pressure, the rates were off by a mean factor of 18.1 in ωB97M-V, 19.8 in PBE0-D3(BJ) and 86.0 in r²SCAN-D4. As free-energy barriers, in ωB97M-V, 8 differences between them of over 0.2 eV (0.68 on average) were 29% off, and 100% had the right sign. So ωB97M-V missed our pass mark (tenfold, with differences under 50% off and 85% right in sign). No transition metal's rate was checked, nor the slowing at low pressure. These rates aren't in the simulation.", "Ir(MeCp)(cod)": {"fastest_at_400_°C": "Ir(MeCp)(cod) → Ir(cyclo[CH2CH2CHCHCH2CHCHCH])(MeCp) + H", "doubts": ["A cyclic diene can pass its hydrogens to the metal and on to another ligand, or lose them as H2, in several steps, which the total lacks."], "log10 of a ceiling on the calculated channels' forward rate per second at 200, 300 and 400 °C": {"ωB97M-V": [-23.8, -17.2, -12.4], "PBE0-D3(BJ)": [-21.4, -15.3, -10.9], "r²SCAN-D4": [-20.0, -14.2, -10.0], "ωB97M(2)": [-23.6, -16.8, -12.2]}}, "CH3OH": {"fastest_at_400_°C": "CH3OH → CH3 + OH", "log10 of a ceiling on the calculated channels' forward rate per second at 200, 300 and 400 °C": {"ωB97M-V": [-27.2, -20.1, -15.0], "PBE0-D3(BJ)": [-26.3, -19.3, -14.4], "r²SCAN-D4": [-24.5, -17.9, -13.2], "ωB97M(2)": [-27.5, -20.3, -15.2], "CCSD(T)": [-26.8, -19.7, -14.8]}}}}, "simulated_growth": {"about": "Simulated every 25 °C. Growth is the metal's atoms a nm² in the last cycle, and counts from 0.15. It's unlimited, as in chemical vapour deposition, if it's over 30 or if a dose of the precursor by itself still deposits over a quarter as much after 200 to 1,900 s of it, on the shared steps, which lack any traps or routes that this cycle's add. That deposit may then still be changing, by tenfold or more. What one reactant deposits otherwise is named at about that share, and etching is a net loss of the metal. Such rates assume an endless supply of gas. Self-limited growth needn't be saturated, since the cycle may clear the residues that stop a reactant by itself. A window is where growth is self-limited, the metal's share of the deposit is within 9 at.% of the film's, the precursor doesn't go on depositing with its residues, and no foreign solid is named. One is named only if it's favoured at the end of every dose (in unlimited growth, of the precursor's), among the elements and the incomplete set of compounds, nearly all binary, that were calculated. The face also has to hold over one atom a nm² of each of its foreign elements, even if only in whole ligands, so a solid may be favoured within a window too. Of several, the one that gains most for each of its atoms is named, though another may be more stable. Where the cycles swing, and no solid passes that test in all of them, one that passes it in over half of them is named. All four functionals put every checked deposition from a halide, a carbonyl or RuO4 too far uphill, by about half of its enthalpy's mean size, so a lack of growth, or etching, may be false even where they agree.", "doubt": "In the model all sites are alike, and each fragment and top has the best place that was found, so on this face every site can act as the step's edge, and the terraces have no paths of their own. As the precursor lands, a ligand already lets go of much of its hold on the metal, so its binding includes that, and its first barriers aren't those of the whole molecule. Whether a search finds such a form is partly chance, and can make similar precursors' binding differ by over 2 eV. The precursor's carbon has no sink in the model's main runs, so any that stays shuts the face, and limits the growth by assumption. A lack of deposition by the precursor alone, or a window's upper end, is therefore no sign that it's stable. In the other limit, if its carbon can also become graphite with no barrier, which may be too easy, the precursor alone first goes on depositing at 375 °C in rev-vdW-DF2. Only bare C atoms and chains become graphite, so any other fragments can jam the face, and delay that by over 100 K.", "rev-vdW-DF2": {"outcomes": {"50 to 650 °C": "no growth of Ir, with solid C favoured"}, "°C": [100, 150, 200, 250, 300, 350, 400], "Ir in a cycle": [0, 0, 0, 0, 0, 0, 0], "Ir from the precursor alone, with no sink for its carbon": [0, 0, 0, 0, 0, 0, 0], "Ir from the precursor alone, if its residues can form solids, and its carbon graphite, with no barrier": [0, 0, 0, 0, 0.0077, 0, 2.0], "where_the_layer_swings_from_cycle_to_cycle_so_that_the_last_ones'_mean_is_given": "625 to 650 °C", "C left in broken ligands by its first dose": [20, 23, 22, 21, 20, 20, 19], "at_400_°C_where_the_cycles_give_no_growth": {"left_on_each_nm2": {"CCHCHCC*": 3.7, "CHCHC*": 0.14}, "most_limiting_step": "None was found within a few cycles, but making CH3OH* → CH2OH* + H* ten times faster both ways helps later. Over the last 20 of 200 more cycles the mean growth is 9.6e-05 with that haste, and 1.9e-05 without. No other step was followed so long."}}, "r²SCAN+rVV10": {"outcomes": {"50 to 650 °C": "no growth of Ir, with solid C favoured"}, "°C": [100, 150, 200, 250, 300, 350, 400], "Ir in a cycle": [0, 0, 0, 0, 0, 0, 0], "Ir from the precursor alone, with no sink for its carbon": [0.0082, 0, 0, 0, 0, 0, 0], "Ir from the precursor alone, if its residues can form solids, and its carbon graphite, with no barrier": [0.0092, 0, 0, 0, 0, 0.0057, 1.8], "C left in broken ligands by its first dose": [19, 22, 22, 22, 21, 20, 19], "at_400_°C_where_the_cycles_give_no_growth": {"left_on_each_nm2": {"CCHCHCC*": 3.0, "CHCHC*": 1.1, "CCH2CH2CCCH2CHC*": 0.096}}}, "optB88-vdW": {"outcomes": {"50 to 650 °C": "no growth of Ir, with solid C favoured"}, "°C": [100, 150, 200, 250, 300, 350, 400], "Ir in a cycle": [0, 0, 0, 0, 0, 0, 0], "Ir from the precursor alone, with no sink for its carbon": [0, 0, 0, 0.0076, 0, 0, 0], "Ir from the precursor alone, if its residues can form solids, and its carbon graphite, with no barrier": [0, 0, 0, 0.0082, 0, 0, 2.0], "where_the_layer_swings_from_cycle_to_cycle_so_that_the_last_ones'_mean_is_given": "550 to 650 °C", "C left in broken ligands by its first dose": [20, 23, 22, 22, 21, 20, 20], "at_400_°C_where_the_cycles_give_no_growth": {"left_on_each_nm2": {"CCHCHCC*": 3.1, "CHCHC*": 0.86, "CCH2CH2CCCH2CHC*": 0.18}}}, "RPBE": {"outcomes": {"50 to 650 °C": "no growth of Ir, with solid C favoured"}, "°C": [100, 150, 200, 250, 300, 350, 400], "Ir in a cycle": [0, 0, 0, 0, 0, 0, 0], "Ir from the precursor alone, with no sink for its carbon": [0.0059, 0, 0, 0, 0, 0, 0], "Ir from the precursor alone, if its residues can form solids, and its carbon graphite, with no barrier": [0.0059, 0, 0.0063, 0.12, 1.1, 5.1, 33], "C left in broken ligands by its first dose": [14, 13, 13, 12, 12, 10, 8.1], "at_400_°C_where_the_cycles_give_no_growth": {"left_on_each_nm2": {"C2*": 4.0, "CCHCHCC*": 0.14}, "most_limiting_step": "The face is still slowly filling with C, of which the doses remove less than they bring."}}, "rev-vdW-DF2, if every adsorbate crowds every other": {"50 to 650 °C": "no growth of Ir, with solid C favoured"}}, "one_simulated_cycle": {"about": "Cycle 100 of rev-vdW-DF2's simulation at 400 °C, on each nm². Only the largest amounts are given.", "doses": [{"dose": "Ir(MeCp)(cod)", "gases_given_off_less_taken_up": {}, "left_after_its_purge": {"CCHCHCC*": 3.7, "CHCHC*": 0.15}}, {"dose": "CH3OH", "gases_given_off_less_taken_up": {"H2(g)": 0.061, "CH3OH(g)": -0.038, "CO(g)": 0.018, "HCHO(g)": 0.017}, "left_after_its_purge": {"CCHCHCC*": 3.7, "CHCHC*": 0.14}}]}, "simulated_window_up_to_400_°C": {"rev-vdW-DF2": "none", "r²SCAN+rVV10": "none", "optB88-vdW": "none", "RPBE": "none", "agreement": "No functional has one.", "rev-vdW-DF2, if every adsorbate crowds every other": "none"}}